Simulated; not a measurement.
{"formula": "Er2Mg3Ru", "space_group": "P4/mmm", "property": "electric field gradients and quadrupole couplings", "method": {"name": "r²SCAN", "program": "our DFT code", "known_error": "In our tests on 74 crystals, 83 quadrupole couplings of various elements lay typically 10% from the measured ones, and within 25% four times in five, though small ones can be far off."}, "notes": ["The gradients are for atoms at rest. Vzz is the tensor's principal value of largest size. A coupling is the size of eQVzz/h, for the isotope's tabulated quadrupole moment Q (Stone, IAEA, INDC(NDS)-0833, 2021). A site's number counts its element's sites in the structure's order.", "In our tests on five metals of lanthanides with 4f in the core, each relaxed in both codes, our DFT code's and VASP's gradients at atoms other than the lanthanide and Pt differed by up to a quarter, and small ones and their asymmetries by more.", "Any hyperfine field from the 4f moments of Er is left out.", "The remaining notes are on the crystal's structure and ground state.", "Er is calculated as trivalent, with its 4f electrons held in the core, so their moment and levels are left out. Its PAW file is pslibrary's, regenerated with an added f projector that was set by agreement with VASP."], "caution": "Some of these results are doubtful; see the notes after them.", "structure": {"cell": {"a": 3.357, "c": 12.263}, "sites": [["Er", "2g", 0, 0, 0.3675], ["Mg", "1a", 0, 0, 0], ["Mg", "2h", 0.5, 0.5, 0.1627], ["Ru", "1d", 0.5, 0.5, 0.5]], "relaxed_in": "r²SCAN", "starting_structure": "a calculated one from the Materials Project"}, "values": {"sites": {"Er": {"Vzz_1e21_V_per_m2": null}, "Mg1": {"Vzz_1e21_V_per_m2": 0.29, "asymmetry": 0.0, "Vzz_axis": "along c", "isotope": "25Mg", "quadrupole_coupling_size_MHz": 1.37, "highest_NQR_line_MHz": 0.412}, "Mg2": {"Vzz_1e21_V_per_m2": -0.14, "asymmetry": 0.0, "Vzz_axis": "along c", "isotope": "25Mg", "quadrupole_coupling_size_MHz": 0.655, "highest_NQR_line_MHz": 0.197}, "Ru": {"Vzz_1e21_V_per_m2": 6.56, "asymmetry": 0.0, "isotope": "101Ru", "quadrupole_coupling_size_MHz": 73.0, "highest_NQR_line_MHz": 21.9}}}, "ground_state": {"method": "r²SCAN", "program": "our DFT code", "energy_above_hull_meV_per_atom": 0, "magnetic_order_without_4f_moments": "none"}, "notes_on_the_results": {"notes": ["In 10²¹ V/m², Vzz comes out as +2.78 (asymmetry 0.00) at Er. That isn't given as a value, since the 4f electrons are frozen as a round shell, which leaves out their own gradient.", "At Ru, a coarser mesh of k-points may change the gradient by up to a quarter, or by 0.04 × 10²¹ V/m² where it is small."]}, "run_times": {"this_property": ["Our DFT code, r²SCAN single point with electric field gradients (6 atoms, 2,890 k-points): 13 s on 16 vCPUs (AMD EPYC).", "Our DFT code, r²SCAN single point with electric field gradients (6 atoms, 1,350 k-points): 24 s on 4 vCPUs (AMD EPYC).", "Together these used 5.1 vCPU-minutes."]}}